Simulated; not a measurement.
{"formula": "Hg2PBrCl", "space_group": "C2/m", "property": "orbital make-up of the electronic states", "method": {"name": "r²SCAN+rVV10, with Löwdin's projections of the states", "program": "our DFT code", "known_error": "In our tests on 61 crystals, our DFT code and VASP agreed within 0.05 eV on a centre and 1 point on a share nine times in ten, but another choice of orbitals often changes a share by 10 to 60% of itself, and typically moves a centre by 0.1 eV, or by 0.3 for an early metal's d and 0.7 for a metal's p."}, "notes": ["Our DFT code projects the states on free atoms' orbitals, made orthogonal by Löwdin's method, and our own script averages over energy, so counts and shares are approximate.", "A shell's centre is the mean energy of the middle 80% of its filled states, over all its element's atoms, and its marks are the means around their 10% and 90% points. Its count includes its share of the bonds, so a formally empty shell has one too.", "Energies are from the valence-band top, and states are counted down to −17 eV. A shell may have gaps between its marks, so its centre is a mean and needn't be a level. Weight in a distant band can pull a mark far out, and the centre too.", "The shares of the highest filled and the lowest empty state are means over any states that are degenerate with them. Those within 0.3 eV can differ, since a flatter band nearby can outweigh that state.", "These states are calculated without spin–orbit coupling, which would split Br 4p and Hg 5d.", "The remaining notes are on the crystal's structure and ground state.", "The gap in r²SCAN+rVV10 is typically 20 to 30% too narrow, by our tests."], "caution": "Some of these results are doubtful; see the notes after them.", "values": {"filled_shells": {"Hg 5d": {"electrons_per_atom": 9.9, "centre_eV": -6.36, "lower_mark_eV": -7.2, "upper_mark_eV": -5.3}, "P 3p": {"electrons_per_atom": 3.8, "centre_eV": -3.71, "lower_mark_eV": null, "upper_mark_eV": -1.0}, "Br 4p": {"electrons_per_atom": 5.7, "centre_eV": -1.78, "lower_mark_eV": -4.5, "upper_mark_eV": -0.6}, "Cl 3p": {"electrons_per_atom": 5.6, "centre_eV": -2.37, "lower_mark_eV": -5.0, "upper_mark_eV": -1.1}}, "shares_within_0.3_eV_of_the_valence_band_top_percent": {"Br 4p": 51, "P 3p": 18, "Cl 3p": 15, "Hg 5d": 9, "the rest": 7}, "shares_within_0.3_eV_of_the_conduction_band_bottom_percent": {"P 3p": 19, "Br 4p": 4, "Hg 5d": 4, "Cl 3p": 3, "the rest": 69}, "shares_of_the_highest_filled_state_percent": {"Br 4p": 45, "P 3p": 24, "Cl 3p": 14, "Hg 5d": 10, "the rest": 7}, "shares_of_the_lowest_empty_state_percent": {"P 3p": 19, "Hg 5d": 4, "Br 4p": 3, "Cl 3p": 2, "the rest": 72}}, "structure": {"cell": {"a": 8.857, "b": 8.064, "c": 7.735, "beta": 117.53}, "sites": [["Hg", "4e", 0.25, 0.25, 0], ["Hg", "4i", 0.2227, 0, 0.4266], ["P", "4i", 0.139, 0, 0.081], ["Br", "4h", 0, 0.2293, 0.5], ["Cl", "4i", 0.391, 0, 0.7826]], "relaxed_in": "r²SCAN+rVV10", "starting_structure": "a calculated one, made by putting other elements into a structure from the Materials Project or the Crystallography Open Database and relaxing it with the learned potential PET-OMat"}, "ground_state": {"method": "r²SCAN+rVV10", "program": "our DFT code", "energy_above_hull_meV_per_atom": 0, "magnetic_order": "none"}, "notes_on_the_results": {"notes": ["Part of P 3p lies far down, among the s bands, which pull its lower mark down to −8.0 eV, so that isn't given as a value.", "The rest of the states lies in shells that aren't named, such as most elements' outer s, or in no orbital, as between the atoms. At the conduction-band bottom it is so large that the named shells are a poor description. Most metals' empty p shells aren't projected on, so their neighbours' counts and shares take in part of that weight."]}, "run_times": {"this_property": ["Our DFT code, r²SCAN+rVV10 single point with density of states (10 atoms, 100 k-points, 800-point k-mesh for the density of states): 31 s on 16 vCPUs (Intel Xeon)."]}}